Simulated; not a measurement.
{"formula": "Sc3OsC3", "space_group": "Cmcm", "property": "relaxed structure and formation energy", "method": {"name": "r²SCAN", "program": "dft", "known_error": "On alloys and other crystals with few anions or none in our tests, it missed measured formation enthalpies by 0.05 eV per atom and volumes by 1.5% on average. Its competing phases and elements may have used any of our builds. Put on one zero, their energies agreed within 0.13 meV per atom in nine of ten, but about one magnetic run in fifty ended in another state."}, "notes": ["A learned potential took the relaxation's first steps, and DFT finished it. No distortion of lower symmetry was looked for, except any that an order of spins or orbitals brings, so the crystal may be unstable against one.", "The values with spin–orbit coupling rest on a further run, with no atom moved. All the others leave it out.", "The hull is built from a list of measured and predicted phases of these elements, in the same method. Most of those were relaxed by a learned potential and then loosely by DFT, which in a few left the potential's cell as it was.", "In our tests the cohesive energies of 22 transition metals missed by 0.4 eV per atom on average, and a compound carries its elements' errors in proportion.", "The states at the Fermi level are averaged over about 0.1 eV.", "A label such as Sc1 counts that element's sites, in the structure's order.", "The formation energy is relative to hcp Sc (ferromagnetic in r²SCAN, unlike the real metal; the moments lower that metal by about 40 meV per Sc atom), hcp Os and graphite.", "Our list of phases has no other structure of this formula, so none was compared."], "values": {"formation_energy_eV_per_atom": -0.571, "energy_above_hull_meV_per_atom": 7, "cohesive_energy_eV_per_atom": 6.72, "band_gap_eV": 0.0, "states_at_fermi_level_per_eV_per_atom": 0.53, "unenhanced_sommerfeld_coefficient_mJ_per_K2_per_mol_of_atoms": 1.26, "density_g_per_cm3": 6.3, "volume_Å3_per_atom": 13.61, "magnetic_order": "none", "formation_energy_with_spin_orbit_eV_per_atom": -0.571, "band_gap_with_spin_orbit_eV": 0.0, "states_at_fermi_level_with_spin_orbit_per_eV_per_atom": 0.53, "dimensions_of_bonding": 3, "is_polar": false, "nearest_neighbours_Å": {"Os–C": 1.9, "Sc–C": 2.21}, "neighbours": {"Sc1": "5 C (1 at 2.21, 2 at 2.34 and 2 at 2.37 Å), 2 Os at 3.10 Å and 10 Sc at 3.16 to 3.31 Å", "Sc2": "5 C at 2.32 to 2.57 Å, 3 Os (1 at 2.99 and 2 at 3.05 Å) and 9 Sc at 3.21 to 3.65 Å [1 more Os at 3.49 Å]", "Os": "3 C (1 at 1.90 and 2 at 1.91 Å) and 8 Sc (2 at 2.99, 4 at 3.05 and 2 at 3.10 Å) [distorted OsC₃ trigonal plane]", "C1": "1 Os at 1.90 Å and 5 Sc (1 at 2.21, 2 at 2.32 and 2 at 2.37 Å)", "C2": "1 Os at 1.91 Å and 5 Sc at 2.34 to 2.57 Å"}, "lowest_mixture_of_other_formulas": [{"formula": "Sc2OsC2", "space_group": "Pnma", "share_of_atoms": 0.556, "formation_energy_eV_per_atom": -0.566, "structure_is_from": "Alexandria"}, {"formula": "Sc4C3", "space_group": "I-43d", "share_of_atoms": 0.222, "formation_energy_eV_per_atom": -0.641, "structure_is_from": "the Materials Project"}, {"formula": "Sc5Os2C7", "space_group": "Cmmm", "share_of_atoms": 0.222, "formation_energy_eV_per_atom": -0.547, "structure_is_by_analogy": true}], "energy_above_that_mixture_meV_per_atom": 7}, "structure": {"cell": {"a": 8.285, "b": 9.732, "c": 4.725}, "sites": [["Sc", "4c", 0, 0.1079, 0.25], ["Sc", "8g", 0.22, 0.3805, 0.25], ["Os", "4c", 0, 0.686, 0.25], ["C", "4c", 0, 0.8808, 0.25], ["C", "8g", 0.2184, 0.622, 0.25]], "relaxed_in": "r²SCAN", "before_relaxation": {"source": "a calculated one from the Alexandria database", "space_group": "Cmcm", "cell": {"a": 8.342, "b": 9.723, "c": 4.734}, "sites": [["Sc", "4c", 0, 0.1086, 0.25], ["Sc", "8g", 0.2216, 0.3801, 0.25], ["Os", "4c", 0, 0.6854, 0.25], ["C", "4c", 0, 0.8815, 0.25], ["C", "8g", 0.2198, 0.6227, 0.25]]}}, "notes_on_the_results": {"notes": ["Through its 5 C, Sc1 shares edges with 8 Sc, and corners with 4 Sc (Sc–C–Sc 82 to 175°) and 5 Os. Through its 5 C, Sc2 shares edges with 7 Sc and 1 Os, and corners with 6 Sc (Sc–C–Sc 82 to 180°) and 3 Os. Through its 3 C, Os shares edges with 2 Sc, and corners with 11 Sc.", "The relaxed crystal is itself among the listed phases, one from Alexandria.", "No lower state came from starting with parallel spins."]}, "run_times": {"relaxation_and_ground_state": ["The learned potential PET-MAD, first guess at the structure, which DFT may not use (14 atoms): 11 s on 4 vCPUs (Intel Xeon).", "r²SCAN single point, 4 runs (14 atoms): from 5 s (180 k-points, light settings) to 17 s (54 k-points, spin-polarised) on 4 vCPUs, summing to 47 s.", "r²SCAN single point (14 atoms, 512 k-points): 8 s on 16 vCPUs (AMD EPYC).", "r²SCAN relaxation (14 atoms, 200 k-points, 5 steps): 7 s on 16 vCPUs (AMD EPYC).", "r²SCAN single point with band energies (14 atoms, 224 k-points, bands at 222 k-points): 7 s on 16 vCPUs (AMD EPYC).", "r²SCAN single point with density of states (14 atoms, 90 k-points, 720-point k-mesh for the density of states): 7 s on 16 vCPUs (AMD EPYC).", "r²SCAN+SOC single point with density of states (14 atoms, 90 k-points, 720-point k-mesh for the density of states): 21 s on 16 vCPUs (AMD EPYC).", "Together these used 17 vCPU-minutes."]}}